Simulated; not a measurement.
{"formula": "MgPt6Ga8", "space_group": "R-3", "property": "electric field gradients and quadrupole couplings", "method": {"name": "r²SCAN", "program": "dft", "known_error": "These runs use's own PAW data, which differ from the ground state's."}, "notes": ["The gradients are for atoms at rest. Vzz is the tensor's principal value of largest size. A coupling is the size of eQVzz/h, for the isotope's tabulated quadrupole moment Q (Stone, IAEA, INDC(NDS)-0833, 2021). A site's number counts its element's sites in the structure's order.", "Spin–orbit coupling is left out, which can move the gradients at and beside Pt. In our tests it moved some heavy elements' by next to nothing, and Bi's in Bi₂Se₃ by over half.", "We haven't compared a gradient at Pt with measurement, so the known error doesn't cover it."], "caution": "Some of these results are doubtful; see the notes after them.", "structure": {"cell": {"a": 7.407, "c": 15.614}, "sites": [["Mg", "3a", 0, 0, 0], ["Pt", "18f", 0.0012, 0.3429, 0.9439], ["Ga", "6c", 0, 0, 0.3331], ["Ga", "18f", 0.0035, 0.3214, 0.1175]], "relaxed_in": "r²SCAN", "starting_structure": "a calculated one from the Alexandria database"}, "values": {"sites": {"Mg": {"Vzz_1e21_V_per_m2": 2.65, "asymmetry": 0.0, "isotope": "25Mg", "quadrupole_coupling_size_MHz": 12.7, "highest_NQR_line_MHz": 3.82}, "Pt": {"Vzz_1e21_V_per_m2": -7.74, "asymmetry": 0.12, "Vzz_axis": "at 35° to its shortest bond (to Ga)"}, "Ga1": {"Vzz_1e21_V_per_m2": 12.1, "asymmetry": 0.0, "isotope": "69Ga", "quadrupole_coupling_size_MHz": 50.0, "highest_NQR_line_MHz": 25.0}, "Ga2": {"Vzz_1e21_V_per_m2": -8.33, "asymmetry": 0.3, "isotope": "69Ga", "quadrupole_coupling_size_MHz": 34.5, "highest_NQR_line_MHz": 17.5}}}, "ground_state": {"method": "r²SCAN", "program": "dft", "energy_above_hull_meV_per_atom": 0, "magnetic_order": "none"}, "notes_on_the_results": {"notes": ["Among the atoms of Pt, Vzz lies along 3 different directions.", "By Löwdin's projections in the DFT code, Pt's d orbitals hold 9.06 electrons, and dxy + dx²−y² − (dxz + dyz)/2 − dz² is +0.05, with z along the axis of Vzz. These counts move charge from anions to cations, so they compare only between sites with like neighbours, and to about 0.03 electron. A positive imbalance makes Vzz more positive, but uneven p orbitals, which aren't counted, often outweigh it.", "The gradient at Pt is what is left of large parts that cancel.", "At Mg, Ga1 and Ga2, a coarser mesh of k-points may change the gradient by up to a quarter, or by 0.04 × 10²¹ V/m² where it is small."]}, "run_times": {"this_property": ["r²SCAN single point with electric field gradients (15 atoms, 784 k-points): 1.9 min on 4 vCPUs (Intel Xeon).", "r²SCAN single point with electric field gradients on a coarser k-mesh as a check (15 atoms, 448 k-points): 1.7 min on 4 vCPUs (Intel Xeon).", "r²SCAN single point (15 atoms, 448 k-points): 17 s on 16 vCPUs (AMD EPYC).", "Together these used 19 vCPU-minutes."]}}